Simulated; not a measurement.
{"formula": "Hf2InP", "space_group": "R-3m", "property": "plasma frequency and Fermi velocity", "method": {"name": "r²SCAN", "program": "The DFT code and BoltzTraP2 26.3.1", "known_error": "In our tests on 28 metals, its plasma frequencies missed the measured ones by 13% in the median and were mostly too high, most of all in the magnets Fe and FeSn, at 1.7 and 2.6 times the measured."}, "notes": ["BoltzTraP2 interpolated the bands from 256 irreducible k-points. The sums over the Fermi surface are at 300 K, without spin–orbit coupling. The plasma frequency is Drude's, unscreened. All electrons are taken to have one mean free path λ, which isn't calculated. Correlations that make electrons heavier are left out."], "values": {"plasma_frequency_eV": 3.39, "rms_fermi_velocity_1e5_m_per_s": 5.45, "resistivity_times_mean_free_path_1e-16_ohm_m2": 24.7, "lowest_plasma_frequency_eV": 3.33, "highest_plasma_frequency_eV": 3.51, "resistivity_times_mean_free_path_along_best_axis_1e-16_ohm_m2": 23.8, "resistivity_times_mean_free_path_along_worst_axis_1e-16_ohm_m2": 25.2}, "structure": {"cell": {"a": 3.542, "c": 22.724}, "sites": [["Hf", "6c", 0, 0, 0.2311], ["In", "3a", 0, 0, 0], ["P", "3b", 0, 0, 0.5]], "relaxed_in": "r²SCAN", "starting_structure": "a calculated one from the Alexandria database"}, "ground_state": {"method": "r²SCAN", "program": "dft", "energy_above_hull_meV_per_atom": 74, "magnetic_order": "none"}, "notes_on_the_results": {"notes": ["The plasma frequency is 3.33 eV in the ab plane and 3.51 along c, with a root mean square of 3.39. On their own k-mesh, these sums have 0.30 states per eV and atom at the Fermi level.", "The resistivity times λ is 25.2 × 10⁻¹⁶ Ω m² in the ab plane and 23.8 along c, with a harmonic mean of 24.7."]}, "run_times": {"this_property": ["r²SCAN single point with band energies, 3 runs (4 atoms, 675 k-points): from 11 s (bands at 104 k-points) to 26 s (bands at 320 k-points) on 4 vCPUs (Intel Xeon), summing to 52 s.", "BoltzTraP2, band interpolation and Boltzmann transport, 2 runs (4 atoms, 3 bands): 6 s (256 irreducible k-points) and 7 s (104 irreducible k-points) on 4 vCPUs (AMD EPYC).", "Together these used 4.3 vCPU-minutes."]}}